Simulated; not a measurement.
{"formula": "Al5C3N", "space_group": "P6_3/mmc", "property": "point defect", "of": {"defect": "C on N's site"}, "method": {"name": "DD-RSH-CAM supercell at one k-point, with the atoms held where r²SCAN left them after a search in PBEsol, and corrected for its size", "program": "VASP 6.6.1, with our DFT code for the band gap and the permittivities, and pydefect 0.10.1 for the correction", "known_error": "This sort of defect wasn't checked systematically, but donors' levels deeper than 0.1 eV were 0.4 eV from measured ones on average, and anion vacancies' 0.2 eV."}, "notes": ["Charges from +1 to −1 were calculated, in a supercell of 126 atoms whose images lie 8.8 Å apart. There, at one mean-value k-point, away from Γ, VASP relaxed six defect structures with PBEsol, and then, with r²SCAN, the best at each charge that the defect held. A relaxation stops, often at its first step in the second functional, once it is predicted to gain under 4 meV more in the first or 8 meV in the second, and that gain is counted. One that runs out of steps may have up to 50 meV left. The size correction (after Kumagai and Oba) uses a static permittivity of 14 to 25 by axis.", "Only the nearest neighbours are listed, so longer bonds may be left out.", "The exact exchange is cut off at 6.9 Å, the radius of a sphere of the supercell's volume, but the nearest images lie only 8.8 Å apart. So electrons partly exchange with their own copies, which lowers the valence band, and can put a level in DD-RSH-CAM too high in the gap by some tenths of an eV.", "The remaining notes are on the crystal's structure and ground state.", "A measured crystal that otherwise matches it is reported with a distortion to a lower symmetry, which the calculated one lacks.", "The gap in r²SCAN is typically 20 to 30% too narrow, by our tests."], "structure": {"cell": {"a": 3.328, "c": 20.806}, "sites": [["Al", "2c", "1/3", "2/3", 0.25], ["Al", "4e", 0, 0, 0.1541], ["Al", "4f", "1/3", "2/3", 0.0479], ["C", "2a", 0, 0, 0], ["C", "4f", "1/3", "2/3", 0.14], ["N", "2b", 0, 0, 0.25]], "relaxed_in": "r²SCAN", "starting_structure": "a measured one from the Crystallography Open Database"}, "values": {"host_band_gap_eV": 2.57, "stable_charges": [0, -1], "further_charges_may_be_stable": true, "transition_levels": [{"charges": "0/-1", "above_valence_band_eV": 0.7, "below_conduction_band_eV": 1.87}]}, "ground_state": {"method": "r²SCAN", "program": "our DFT code", "energy_above_hull_meV_per_atom": 47, "magnetic_order": "none"}, "notes_on_the_results": {"notes": ["VASP then ran DD-RSH-CAM on three of the defect's structures and on the perfect cell, with the atoms held. Those are the states that were stable in r²SCAN or might become so, and the hybrid hasn't tested any other charge. The valence-band top is the perfect cell's highest level, moved by r²SCAN's step from its k-point to the true top, and the gap of 2.6 eV is DD-RSH-CAM's by our DFT code. DD-RSH-CAM's share of exact exchange falls from 100% at short range to 15% at long range, which is the inverse of the crystal's electronic permittivity, and is half way between at 0.4 Å.", "As the Fermi level rises through the gap, the defect's charge goes from 0 to −1. (0/−1) lies 0.70 eV above the valence-band top and 1.87 eV below the conduction-band bottom. No positive state was found to be stable in the gap (but no starting structure put a second hole into the first one's distortion).", "Counting from the valence-band top, the study from r²SCAN's energies, in HSE06's gap of 2.3 eV, has (0/−1) at 0.40 eV. That puts (0/−1) 1.91 eV below HSE06's conduction-band bottom. That study's energy at a charge of 0 isn't plain r²SCAN's, whose self-interaction tends to spread a carrier. The trapped hole's energy is taken from its orbital, as calculated in the same structure without that carrier.", "At a charge of −1, it has 5 Al at 1.92 to 1.98 Å, where N had 5 Al at 1.92 to 2.00 Å. At a charge of 0, with one unpaired electron and 34% of the atoms' spin on one C, it has 5 Al at 1.93 to 2.04 Å, where N had 5 Al at 1.92 to 2.00 Å.", "With self-interaction taken out, the study in r²SCAN traps a hole 0.40 eV from the valence-band top, at a charge of 0. Methods can differ by half an eV or more on such a carrier, even on one structure.", "The remaining notes are on the crystal's structure and ground state.", "The crystal's relaxation began in space group P6_3mc with 18 atoms in the primitive cell, and ended within 0.03 Å of the higher symmetry of space group P6_3/mmc."]}, "run_times": {"this_property": ["Our DFT code, r²SCAN DFPT permittivity and Born charges with their ground state (18 atoms, 128 k-points, further k-points of its own for the field's response): 12 s on 16 vCPUs (AMD EPYC).", "Our DFT code, RPA@r²SCAN dielectric matrix at one q-point with its ground state (18 atoms, 9 k-points, 832 empty bands, 150 eV screening cutoff): 14 s on 16 vCPUs (AMD EPYC).", "Our DFT code, DD-RSH-CAM single point (18 atoms, 98 k-points): 24 s on 16 vCPUs (AMD EPYC).", "Our DFT code, DD-RSH-CAM's screened stand-in single point with band energies (18 atoms, 98 k-points, bands at 1 k-point): 37 s on 16 vCPUs (AMD EPYC).", "Our DFT code, r²SCAN single point (18 atoms, 98 k-points): 6 s on 4 vCPUs (AMD EPYC).", "Our DFT code, HSE06 single point with band energies (18 atoms, 98 k-points, bands at 1 k-point): 44 s on 16 vCPUs (AMD EPYC).", "Our DFT code, r²SCAN single point with band energies (18 atoms, 162 k-points, bands at 4 k-points): 10 s on 4 vCPUs (AMD EPYC).", "Our DFT code, r²SCAN DFPT Γ-point phonons, permittivity and Born charges with their ground state (18 atoms, 128 k-points, further k-points of its own for the field's response): 25 s on 16 vCPUs (AMD EPYC).", "pydefect, finite-size charge corrections, 12 runs: 2 to 4 s each on 4 vCPUs (Intel Xeon), summing to 30 s.", "Its runs, timed or not, include those on the perfect crystal, and the semilocal search for the defect's structures."]}}